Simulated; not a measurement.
{"formula": "Nb3Rh4In", "space_group": "Pmma", "property": "Bader charges", "method": {"name": "r²SCAN, with Bader's analysis of the density", "program": "our DFT code", "known_error": "In our tests on over 100 crystals, our DFT code's and VASP's mean charges of an element differed by 0.01 e in the median, and by about 0.3 e at most, in perchlorates, where our DFT code's match a calculation with all the electrons."}, "notes": ["Sites are numbered by element in the order of the structure's list, and are given only where an element's atoms differ by 0.05 e or more.", "A Bader charge is not an oxidation state: in a salt it's usually smaller, and in an alloy it also counts how the atoms share the space.", "Our own script averages the atoms' charges, and gives any maximum of the density on a bond between two like atoms of a non-metal or metalloid to those atoms.", "Electrons between the atoms, as in an electride, count as an atom's unless the density has a maximum there."], "values": {"mean_charges_e": {"Nb": 1.14, "Rh": -0.95, "In": 0.38}, "charges_of_unlike_sites_e": {"Nb1": 1.18, "Nb2": 1.11, "Nb3": 1.13}, "mean_basin_volumes_Å3": {"Nb": 13.6, "Rh": 17.7, "In": 15.3}}, "structure": {"cell": {"a": 9.161, "b": 5.77, "c": 4.809}, "sites": [["Nb", "2a", 0, 0, 0], ["Nb", "2e", 0.25, 0, 0.3855], ["Nb", "2f", 0.25, 0.5, 0.3953], ["Rh", "4h", 0, 0.2451, 0.5], ["Rh", "4k", 0.25, 0.2474, 0.8738], ["In", "2b", 0, 0.5, 0]], "relaxed_in": "r²SCAN", "starting_structure": "a calculated one from the Alexandria database"}, "ground_state": {"method": "r²SCAN", "program": "our DFT code", "energy_above_hull_meV_per_atom": 50, "magnetic_order": "none"}, "run_times": {"this_property": ["Our DFT code, r²SCAN single point with Bader charges (16 atoms, 336 k-points): 17 s on 16 vCPUs (AMD EPYC)."]}}